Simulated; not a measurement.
{"formula": "MgTeO4", "space_group": "P2/c", "property": "point defect", "of": {"defect": "Li on Mg's site"}, "method": {"name": "r²SCAN supercell at one k-point, searched from several starting structures in PBEsol, corrected for its size, and set against HSE06's band edges", "program": "VASP 6.6.1, with our DFT code for the band edges and the permittivity, and pydefect 0.10.1 for the correction", "known_error": "Twenty-four acceptors' levels were 0.26 eV from measured ones on average, and mostly too deep, and localised holes were up to 0.8 eV too deep; formation energies were 0.5 eV off for Schottky and Frenkel pairs, nearly all in halides, and a like calculation of neutral oxygen vacancies was 0.8 eV off."}, "notes": ["Charges from +1 to −1 were calculated, in a supercell of 96 atoms whose images lie 10.9 Å apart. There, at one mean-value k-point, away from Γ, VASP relaxed ten defect structures with PBEsol, and then, with r²SCAN, the best at each charge that the defect held. A relaxation stops, often at its first step in the second functional, once it is predicted to gain under 4 meV more in the first or 8 meV in the second, and that gain is counted. One that runs out of steps may have up to 50 meV left. The size correction (after Kumagai and Oba) uses a static permittivity of 8.5 to 11.0 by axis.", "The remaining notes are on the crystal's structure and ground state.", "The gap in r²SCAN is typically 20 to 30% too narrow, by our tests."], "caution": "Some of these results are doubtful; see the notes after them.", "values": {"host_band_gap_eV": 3.62, "stable_charges": [0, -1], "further_charges_may_be_stable": true, "transition_levels": [{"charges": "0/-1", "above_valence_band_eV": 1.35, "below_conduction_band_eV": 2.26, "kind": "hole localised at the defect"}], "formation_energy_with_fermi_level_at_valence_band_top_eV": {"0": 2.05, "-1": 3.4}, "formation_energy_with_fermi_level_in_mid_gap_eV": 1.59, "growth_for_these_energies": {"chemical_potentials_from_elements_at_0_K_eV": {"Li": -3.24, "Mg": -5.38}, "in_equilibrium_with": ["solid Li₂TeO₄ from the Materials Project", "solid Mg₃TeO₆ from the Materials Project", "solid Mg₂Te₃O₈ from the Materials Project"]}, "unpaired_electrons": {"0": 1, "-1": 0}, "capture_of_a_carrier": {"charge_before": 0, "captures": "electron", "zero_phonon_line_eV": 2.26, "relaxation_energy_eV": 1.13, "mean_phonon_energy_meV": 64, "huang_rhys_factor": 17.7, "classical_barrier_to_nonradiative_capture_eV": 0.28, "emission_peak_if_radiative_eV": 1.13, "emission_width_at_300_K_eV": 0.69}}, "structure": {"cell": {"a": 4.689, "b": 5.599, "c": 5.038, "beta": 93.11}, "sites": [["Mg", "2e", 0, 0.1525, 0.25], ["Te", "2f", 0.5, 0.6662, 0.25], ["O", "4g", 0.24, 0.1229, 0.5949], ["O", "4g", 0.2818, 0.395, 0.0665]], "relaxed_in": "r²SCAN", "starting_structure": "a calculated one from the Materials Project"}, "ground_state": {"method": "r²SCAN", "program": "our DFT code", "energy_above_hull_meV_per_atom": 0, "magnetic_order": "none"}, "notes_on_the_results": {"notes": ["Aligned by the mean electrostatic potential, HSE06's valence-band top lies 0.88 eV below r²SCAN's, and its conduction-band bottom 0.30 eV above r²SCAN's, whose gap is 2.43 eV with the supercell's settings. These values leave out spin–orbit coupling, which hardly changes the ground state's gap. Unless it is said below, a deep level stays put while those edges move, so its depth changes by that edge's shift.", "At the level (0/−1) the hole is localised on a single O (one with 1 Li, 1 Mg and 1 Te neighbours). Its energy is taken from the orbital that it empties, in the distorted cell with that orbital filled, since r²SCAN would spread it out, and moves with the valence-band top from r²SCAN to HSE06. It isn't known whether the defect can turn positive, since no starting structure put a second hole into the first one's distortion.", "At a charge of −1, it has 6 O at 2.01 to 2.18 Å, where Mg had 6 O at 2.02 to 2.14 Å. At a charge of 0 the defect has the localised hole. 79% of its orbital is on one O, with 6% on another O nearby. The first O's bond to Te, of 1.82 Å, lengthens by 0.12 Å, its bond to Li, of 2.01 Å, lengthens by 0.15 Å, and its bond to Mg, of 2.04 Å, lengthens by 0.12 Å.", "By these energies the crystal can't form from O₂ at 1000 K and 1 bar (−1.10 eV for O), so the growth that needs the least of that gas is taken, whether or not it is the best.", "At a charge of 0 the defect can capture an electron from the conduction-band bottom, which frees 2.26 eV. The atoms then move, by 2.3 amu^½ Å in mass-weighted distance, and give 1.13 eV to phonons, so the emission peaks at 1.13 eV. Of that relaxation, 0.31 eV is the correction for the cell's size, mostly for the ions' polarisation beyond it. The motion and its forces are only those within the cell. By the forces that set off that motion, the phonons' mean energy is 64 meV, and so the Huang–Rhys factor is 18. That makes the band 0.63 eV wide at half its height in the cold, and 0.69 eV at 300 K. The two states' parabolas cross 0.28 eV up, which is the classical barrier to capture without light. Any error in HSE06's gap passes into these energies. Stiff modes rule the phonons' mean energy, so the Huang–Rhys factor is a lower bound. In our tests in GaN, this method's emission peaks were 0.15 to 0.9 eV too low.", "By this method a hole also traps itself in the perfect crystal, by 0.70 eV, so no more than the rest of its depth binds it to the defect.", "With the Fermi level less than 0.22 eV below the conduction-band bottom its energy is below zero, so it would form until it had pushed the Fermi level back.", "Only the nearest neighbours are listed, so longer bonds may be left out. HSE06 often makes so wide a gap too narrow, by a few tenths of an eV or, in the widest, by over 2 eV, so levels may lie further from one edge or both than is given, and one just inside the true gap may be missed. The edges' error also passes into the formation energies of charged states, and of those with a shallow or localised carrier."]}, "run_times": {"this_property": ["Our DFT code, r²SCAN single point (12 atoms, 72 k-points): 8 s on 4 vCPUs (Intel Xeon Platinum 8488C).", "Our DFT code, HSE06 single point with band energies (12 atoms, 72 k-points, bands at 1 k-point): 50 s on 16 vCPUs (Intel Xeon).", "Our DFT code, r²SCAN single point with band energies (12 atoms, 160 k-points, bands at 4 k-points): 12 s on 4 vCPUs (Intel Xeon).", "Our DFT code, r²SCAN DFPT Γ-point phonons, permittivity and Born charges with their ground state (12 atoms, 108 k-points, further k-points of its own for the field's response): 76 s on 4 vCPUs (AMD EPYC).", "pydefect, finite-size charge corrections, 19 runs: 2 to 3 s each on 4 vCPUs, summing to 47 s.", "Its runs, timed or not, include those on the perfect crystal, and any on an element, but not those behind its hull of competing phases."]}}